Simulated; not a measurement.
{"property": "cleavage", "host": "TaN", "host_structure": "rock-salt", "plane": "(1 0 0)", "series": ["The cleavage of rock-salt TaN", "The cleavage of rock-salt crystals on (1 0 0)"], "definition": "The work of separation is the energy to part the crystal at a cut, per unit area, and so is the sum of the two new faces' energies. The rigid one moves the two sides apart with no atom relaxed, and the traction is its slope with the opening. The cut is the one with the lowest relaxed work that was found in the plane's own cell, and the lowest work also counts any wider cell that was searched. Griffith's toughness is the stress intensity at which a sharp mode-I crack on this plane releases the lowest work, by anisotropic elasticity in plane strain. It is given as a range over the directions of the crack's front. It leaves out lattice trapping and plastic flow, so a ductile metal's real toughness is far higher. The z axis is the plane's normal, so a slab's upper face is (1 0 0).", "method": "r²SCAN in VASP 6.6.1 (a patched build), on 14 atoms that are 15.4 Å thick, in a cell of 3.11 × 3.11 Å, with about 12.5 Å of vacuum once they're apart. The learned potential PET-MAD ranked 2 cuts of the plane's own cell, and searched the lowest for other forms, in 36 relaxations from shakes and bursts of heat. It searched 2 doubled cells and the 2×2 one likewise, for reconstructions and stepped cuts, in 1320 more. r²SCAN then relaxed the starts that are listed, and every value and structure here is DFT's. No atom was added or removed, and a reconstruction of a longer period would be missed. Forms in which N or O pairs as in a molecule were left out, where there was any other. Proposed forms in which a layer peels off were left out, since in a metastable crystal they begin another phase. So were clean faces on which the search's heat or hard shakes had put an atom on another element's site, or sunk one metal below another, which takes diffusion. The slab's middle, with 2 of its atoms, was held as in the crystal. The rest was relaxed on 98 k-points, and the energy is on 225 k-points, with Methfessel–Paxton smearing of 0.2 eV and, where its faces differ, a dipole correction. A relaxation had that only if the slab has a gap and its two vacuum levels differ by over 1 eV. The closed cell has the same points in the plane, and its cut was opened by lengthening its third vector, with fewer points along that as it opens, which can move the curve's tail by up to 3% of the work. All values are from plane waves to 600 eV and the PAW datasets Ta_sv_GW and N_GW_new. Stresses were corrected for the basis's Pulay stress. Moments, parallel on each face, were tried on any d elements among the atoms that lose bonds, and then also on any C or N that loses about three or more. A magnetic state is given if it's over 4 meV lower, so where moments are just setting in, a traction can be too high by a few per cent of the peak. PBEsol, RPBE and r²SCAN+rVV10 repeated the key energies, and the traction at r²SCAN's peak, as single points on its structures, strained to their own lattices, but for r²SCAN+rVV10, which is on r²SCAN's. The other functionals had the starting moments of r²SCAN's magnetic states, and tried no others. Bader's charges are from critic2. Neighbours are listed out to 2.68 Å, or to 1.22 times the nearest one's distance if that is more, and gaps are those on the k-mesh. There is no spin–orbit coupling, zero-point motion or temperature.", "known_errors": "The main method missed its check against published measurements, most of them taken from abstracts or at second hand: Griffith's toughness was off by 64% (1.3 MPa√m) at the median of 12 measured planes of metallic crystals, and too low in 9, as plastic flow adds to the real one, and the order was right in 60% of the pairs whose measurements differ by over 30%. The plane of lowest toughness was one that is seen to cleave most readily in 36 of 47 crystals. In a sample of planes, a finer k-mesh or a thicker slab moved the work by under 1%, but by 3% where a face reconstructs deeply. Single points in a second code, our DFT code, on the same structures gave most works within 2%, and all within about 4%. With dispersion a slab still attracts its images: twice the vacuum raised such functionals' works by up to 0.013 J/m², which is 3% of a layered crystal's. A harder search of the wider cells was then added wherever a wider form competes, except in metallic elements, but such a plane may have a still lower one. The traction is that of the cut of the lowest rigid work, and on the learned potential another cut's peak is over 10% lower in 4% of planes.", "doubts": ["Some of these results are doubtful; see the notes after them."], "rigid_work_of_separation_J_per_m2": {"r2SCAN": 3.74, "PBEsol": 3.9, "RPBE": 2.93, "r2SCAN+rVV10": 4.45}, "agreement_on_the_lowest_work": "The methods span 2.01 J/m², or 143% of their mean size.", "peak_traction_GPa": {"r2SCAN": 36.8, "PBEsol": 38.0, "RPBE": 31.5, "r2SCAN+rVV10": 38.9}, "agreement_on_the_traction": "The methods span 7.4 GPa, or 20% of their mean size.", "opening_at_the_peak_r2SCAN_ang": 0.3, "cut": {"bonds_broken_in_the_cell": "2 Ta–N of 2.20 Å", "outermost_atoms": "1 Ta + 1 N on both faces", "gap_between_its_atomic_planes_ang": 2.2, "bonds_broken_per_nm2": 20.7, "rigid_work_per_broken_bond_r2SCAN_eV": 1.13}, "perfect_crystal_r2SCAN": {"space_group": "Fm-3m (225)", "conventional_cell_to_which_the_indices_refer": {"a_ang": 4.396}, "atoms": [{"element": "Ta", "neighbours_ang": "6 N at 2.198", "bader_charge_e": 1.91}, {"element": "N", "neighbours_ang": "6 Ta at 2.198", "bader_charge_e": -1.91}]}, "rigid_opening_r2SCAN": {"columns": ["opening_ang", "energy_J_per_m2", "traction_GPa", "largest_moment_muB"], "rows": ["0 | 0.0 | 0.47 | –", "0.15 | 0.251 | 28.4 | –", "0.3 | 0.756 | 36.8 | –", "0.45 | 1.3 | 34.2 | –", "0.6 | 1.758 | 26.8 | –", "0.8 | 2.175 | 15.4 | –", "1.05 | 2.444 | 7.59 | –", "1.4 | 2.638 | 5.04 | –", "1.9 | 2.884 | 5.0 | –", "2.6 | 3.222 | 4.52 | –", "3.6 | 3.555 | 2.22 | –", "apart | 3.743 | – | 0.14"]}, "starts_on_the_coarser_mesh_r2SCAN": [{"start": "the rigid cut", "work_J_per_m2": 2.06}, {"start": "the potential's lowest", "work_J_per_m2": 1.81, "ended": "as the one given"}, {"start": "a shake of the best", "work_J_per_m2": 1.81}, {"start": "the potential's lowest", "cells": 2, "work_J_per_m2": 1.62}, {"start": "the potential's lowest", "cells": 2, "work_J_per_m2": 1.8}, {"start": "the potential's lowest", "cells": 2, "cut": "another, which is stepped", "work_J_per_m2": 0.97, "ended": "as the one given"}], "relaxed_slab_r2SCAN": {"work_function_eV": 2.98, "outermost_atoms_of_either_face": [{"element": "N", "depth_ang": 0.0, "moved_outwards_ang": 0.19, "moved_sideways_ang": 0.23, "neighbours_ang": "2 Ta at 2.216, 2 Ta at 2.250, 1 Ta at 2.315", "bader_charge_e": -1.72}, {"element": "Ta", "depth_ang": 0.4, "moved_outwards_ang": -0.2, "moved_sideways_ang": 0.25, "neighbours_ang": "1 N at 2.135, 2 N at 2.216, 2 N at 2.250", "bader_charge_e": 1.79}, {"element": "Ta", "depth_ang": 2.31, "moved_outwards_ang": 0.09, "moved_sideways_ang": 0.03, "neighbours_ang": "4 N at 2.208, 1 N at 2.238, 1 N at 2.315", "bader_charge_e": 1.71}], "structure": {"cell_ang": [[3.108, 0.0, 0.0], [0.0, 3.108, 0.0], [0.0, 0.0, 25.7]], "atoms_ang": ["Ta 3.112 2.702 6.452", "N -1.550 1.172 6.056", "Ta 4.666 4.483 8.362", "N 0.004 2.934 8.575", "Ta 6.221 5.884 10.770", "N 1.558 4.361 10.596", "Ta 7.775 7.771 12.844", "N 3.112 6.217 12.844", "Ta 9.329 8.992 14.918", "N 4.666 7.469 15.091", "Ta 10.883 10.700 17.325", "N 6.221 9.151 17.113", "Ta 12.437 12.027 19.236", "N 7.775 10.497 19.631"]}}, "slab_in_the_wider_cell_r2SCAN": {"cell": "3.11 × 6.22 Å", "sort": "a stepped cut, which shares the atoms otherwise between the sides", "work_function_eV": {"upper_face": 5.25, "lower_face": 2.76}, "outermost_atoms_of_the_upper_face": [{"element": "N", "depth_ang": 0.0, "neighbours_ang": "2 Ta at 1.884", "bader_charge_e": -1.37}, {"element": "Ta", "depth_ang": 1.06, "neighbours_ang": "2 N at 1.884, 2 N at 2.005", "bader_charge_e": 2.41}, {"element": "N", "depth_ang": 2.0, "neighbours_ang": "1 Ta at 2.000, 2 Ta at 2.111, 1 Ta at 2.282", "bader_charge_e": -1.65}, {"element": "N", "depth_ang": 2.32, "neighbours_ang": "1 Ta at 2.010, 1 Ta at 2.096, 2 Ta at 2.190", "bader_charge_e": -1.69}, {"element": "Ta", "depth_ang": 2.46, "neighbours_ang": "1 N at 2.090, 2 N at 2.111, 2 N at 2.190", "bader_charge_e": 1.93}], "outermost_atoms_of_the_lower_face": [{"element": "N", "depth_ang": 0.0, "neighbours_ang": "2 Ta at 2.193, 2 Ta at 2.225, 1 Ta at 2.331", "bader_charge_e": -1.77}, {"element": "N", "depth_ang": 0.04, "neighbours_ang": "2 Ta at 2.213, 2 Ta at 2.240, 1 Ta at 2.302", "bader_charge_e": -1.77}, {"element": "Ta", "depth_ang": 0.28, "neighbours_ang": "2 N at 2.225, 2 N at 2.240", "bader_charge_e": 1.33}, {"element": "Ta", "depth_ang": 0.35, "neighbours_ang": "1 N at 2.028, 2 N at 2.193, 2 N at 2.213", "bader_charge_e": 2.0}, {"element": "Ta", "depth_ang": 2.33, "neighbours_ang": "1 N at 2.213, 2 N at 2.273, 1 N at 2.331", "bader_charge_e": 1.1}], "structure": {"cell_ang": [[3.108, 0.0, 0.0], [0.0, 6.217, 0.0], [0.0, 0.0, 27.9]], "atoms_ang": ["Ta -3.104 3.158 6.394", "N -4.658 1.591 6.116", "Ta -3.104 6.299 6.461", "N -6.212 6.247 8.488", "Ta -4.658 4.595 8.453", "N -7.766 4.753 6.156", "Ta -4.658 7.906 8.445", "N -7.766 7.825 10.657", "Ta -6.212 6.257 10.685", "N -7.766 4.664 10.679", "Ta -6.212 9.340 10.439", "N -9.321 9.325 12.844", "Ta -7.766 7.771 12.844", "N -9.321 6.217 12.844", "Ta -7.766 10.879 12.844", "N -10.875 10.879 15.042", "Ta -9.321 9.325 15.042", "N -10.875 7.771 15.042", "Ta -9.321 12.433 15.042", "N -12.429 12.369 17.131", "Ta -10.875 10.749 17.283", "N -12.429 9.304 17.267", "Ta -10.875 13.996 17.388", "N -13.983 13.950 19.669", "Ta -12.429 12.598 19.208", "N -13.983 11.061 19.356", "Ta -13.983 15.712 20.616", "N -18.646 15.851 21.671"]}}, "notes_on_the_results": {"doubts": ["From either of two starts, a single point for PBEsol's value kept under half the moments of the state that it repeats, so it may be another magnetic state's.", "From either of two starts, a single point for RPBE's value kept under half the moments of the state that it repeats, so it may be another magnetic state's.", "In r²SCAN this structure is unstable, or nearly so, even with no load: its lowest phonon is 9.84i THz at q = (1, 0, 0), and its stiffness's least eigenvalue 45 GPa. So the values are those of a crystal that may distort only as far as its cell and symmetry allow.", "The narrow slab's relaxation reaches its held middle, whose bonds changed by up to 4.4% and whose forces reach 0.2 eV/Å. So a thicker slab may give a lower work.", "r²SCAN gave the host's atoms at the faces moments of up to 0.14 μB, though the crystal isn't a magnet. It tends to overstate metals' magnetism.", "Even in the plane's own cell, the clean faces are a reconstruction that the search found, and which may need heat to form. Relaxed as they were cut, their work without spin is 0.25 J/m², or 14%, higher.", "The wider slab's relaxation reaches its held middle, whose bonds changed by up to 9.4% and whose forces reach 1.3 eV/Å. So a thicker slab may give a lower work."]}, "run_times": ["r²SCAN relaxation of the crystal, in VASP (2 atoms): 257 s on 16 vCPUs (AMD EPYC).", "a search of cuts and their faces on the learned potential PET-MAD (14 atoms): 106 s on 16 vCPUs (Intel Xeon).", "r²SCAN relaxation of a slab, in VASP, 2 runs (14 atoms): 660 to 785 s each on 16 vCPUs (AMD EPYC).", "r²SCAN trial of moments, in VASP, 2 runs (14 atoms): 440 to 531 s each on 16 vCPUs (AMD EPYC).", "r²SCAN relaxation of a slab, from a shake, in VASP (14 atoms): 1,499 s on 16 vCPUs (AMD EPYC).", "r²SCAN single point of the closed cell, in VASP (14 atoms): 220 s on 16 vCPUs (AMD EPYC).", "r²SCAN single point of a slab, in VASP, 2 runs (14 atoms): 405 to 723 s each on 16 vCPUs (AMD EPYC).", "r²SCAN single point of a partly opened cut, in VASP, 10 runs (14 atoms): 177 to 4,421 s each on 16 vCPUs (AMD EPYC).", "PBEsol relaxation of the crystal, in VASP (2 atoms): 36 s on 16 vCPUs (AMD EPYC).", "PBEsol single point of the closed cell, in VASP (14 atoms): 156 s on 16 vCPUs (AMD EPYC).", "PBEsol single point of a slab, in VASP, 3 runs (14 atoms): 288 to 540 s each on 16 vCPUs (Intel Xeon).", "PBEsol single point of a partly opened cut, in VASP (14 atoms): 198 s on 16 vCPUs (Intel Xeon).", "RPBE relaxation of the crystal, in VASP (2 atoms): 27 s on 16 vCPUs (AMD EPYC).", "RPBE single point of the closed cell, in VASP (14 atoms): 114 s on 16 vCPUs (AMD EPYC).", "RPBE single point of a slab, in VASP, 3 runs (14 atoms): 252 to 473 s each on 16 vCPUs (AMD EPYC).", "RPBE single point of a partly opened cut, in VASP (14 atoms): 119 s on 16 vCPUs (Intel Xeon).", "r²SCAN+rVV10 single point of the closed cell, in VASP (14 atoms): 227 s on 16 vCPUs (Intel Xeon).", "r²SCAN+rVV10 single point of a slab, in VASP, 2 runs (14 atoms): 502 to 780 s each on 16 vCPUs (AMD EPYC).", "r²SCAN+rVV10 single point of a partly opened cut, in VASP (14 atoms): 236 s on 16 vCPUs (AMD EPYC).", "a search of faces in a wider cell on the learned potential PET-MAD, 6 runs (28 to 56 atoms): 230 to 1,897 s each on 16 vCPUs (AMD EPYC, Intel Xeon).", "r²SCAN relaxation of a slab, in VASP, 5 runs (28 atoms): 414 to 1,788 s each on 32 vCPUs (AMD EPYC, Intel Xeon).", "r²SCAN trial of moments, in VASP, 3 runs (28 atoms): 735 to 1,235 s each on 32 vCPUs (AMD EPYC).", "r²SCAN single point of a slab, in VASP, 2 runs (28 atoms): 504 to 1,816 s each on 32 vCPUs (AMD EPYC).", "PBEsol single point of a slab, in VASP, 2 runs (28 atoms): 525 to 612 s each on 32 vCPUs (AMD EPYC).", "RPBE single point of a slab, in VASP, 2 runs (28 atoms): 624 to 928 s each on 32 vCPUs (AMD EPYC, Intel Xeon).", "r²SCAN+rVV10 single point of a slab, in VASP, 2 runs (28 atoms): 496 to 1,082 s each on 32 vCPUs (AMD EPYC, Intel Xeon).", "r²SCAN phonons and stiffness of the unstrained crystal, in VASP (32 atoms): 1,301 s on 32 vCPUs (AMD EPYC)."]}